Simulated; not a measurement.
{"formula": "TlBiS2", "space_group": "R-3m", "property": "refractive index and optical absorption", "method": {"name": "r²SCAN+rVV10 by independent particles, moved to HSE06's gap, without excitons, local fields, phonons or spin–orbit coupling", "program": "dft", "known_error": "In our test on PbTe, whose gap spin–orbit coupling nearly closes, this method falsely made it a solar cell of 28% efficiency."}, "notes": ["If p, d or f levels of Tl and Bi form a band edge, spin–orbit coupling mixes them, which can brighten a weak or forbidden transition, though not one that parity forbids, and can shrink the spread between polarisations.", "The onsets share the error of HSE06's gap. In our tests on 56 compounds of Tl, Pb or Bi, HSE06 without spin–orbit coupling missed the measured gap by 0.5 eV on average, and was usually too wide.", "The remaining notes are on the crystal's structure and ground state.", "The ground state's two gaps alone don't show whether spin–orbit coupling has inverted the bands.", "Without spin–orbit coupling, the gap in r²SCAN+rVV10 of a compound of Pb, Bi or Po can be far wider than the real one, as it is in PbTe and Bi₂Te₃.", "With spin–orbit coupling a gap in r²SCAN+rVV10 is usually too narrow, unless the bands are inverted, so it needn't be nearer the real one than the gap without."], "caution": "Some of these results are doubtful; see the notes after them.", "values": {"refractive_index_at_long_wavelengths": 3.6, "electronic_permittivity": 13.0, "refractive_index_at_589_nm": 4.39, "refractive_index_at_589_nm_by_polarisation": {"across c": 4.31, "along c": 4.56}, "birefringence_at_long_wavelengths": 0.062, "birefringence_at_589_nm": 0.249, "abbe_number": null, "onset_of_direct_absorption_at_1_per_μm_eV": 1.17, "onset_above_band_gap_eV": 0.34, "onset_of_direct_absorption_at_10_per_μm_eV": 2.06, "direct_absorption_at_589_nm_per_μm": 11, "efficiency_of_an_ideal_solar_cell_0.5_μm_thick_by_direct_absorption_percent": 21.4}, "structure": {"cell": {"a": 4.095, "c": 22.098}, "sites": [["Tl", "3a", 0, 0, 0], ["Bi", "3b", 0, 0, 0.5], ["S", "6c", 0, 0, 0.2376]], "relaxed_in": "r²SCAN+rVV10", "starting_structure": "a measured one from the Crystallography Open Database"}, "ground_state": {"method": "r²SCAN+rVV10", "program": "dft", "energy_above_hull_meV_per_atom": 0, "magnetic_order": "none"}, "notes_on_the_results": {"notes": ["Spin–orbit coupling takes much of HSE06's gap, so this spectrum, which lacks it, may be far from the real one.", "Every transition is moved up by 0.23 eV, which makes the least direct gap 0.83 eV, as in HSE06. That is also its band gap.", "The transition across r²SCAN+rVV10's least direct gap, at Γ, is weak: its Kane energy 2|p|²/m is 0.74 eV, as a mean over polarisations (0.00 across c and 2.2 along c). The first transition at that point whose mean Kane energy is 1 eV or more lies 1.51 eV higher.", "Direct absorption that is under 1 per μm, but can still matter in a thick piece, begins at the least direct gap of 0.83 eV.", "Some polarisation reaches 1 per μm at 1.09 eV, and at 1.18 eV all of them do, a spread of 0.09 eV. By axis, it is first reached at 1.18 eV across c and 1.09 eV along c.", "Up to 8 eV, the mean ε₂, smoothed, has a peak of 31 at 3.6 eV.", "Light of 589 nm lies above the direct gap, so the index there is the real part of a complex one, which we haven't tested and which can change fast with the wavelength. The mean index rises by 0.4055 from 656 to 486 nm, for an Abbe number of 8.4, which doesn't count, since the crystal absorbs at or near those wavelengths.", "Sunlight (AM1.5G) offers 52.7 mA/cm² above the band gap of 0.83 eV, of which a film 500 nm thick on a mirror, with no reflection at its front, absorbs 42.7. With only the radiative loss of a perfect absorber with that gap, a film's efficiency would be 21.4%.", "Spin–orbit coupling, which is left out, narrows the least direct gap by 0.57 eV, and may move the onsets by as much. A solar cell's efficiency could be far from this one.", "Spin–orbit coupling may invert these bands, which would make this spectrum's edge false."]}, "run_times": {"this_property": ["HSE06 single point with band energies (4 atoms, 196 k-points, bands at 1 k-point): 15 s on 16 vCPUs (Intel Xeon).", "r²SCAN+rVV10 single point with independent-particle optics, 2 runs (4 atoms, 338 k-points): 6 s (1 k-point for the optics, 7 empty bands) and 3.6 min (20 empty bands) on 4 vCPUs (AMD EPYC).", "Together these used 19 vCPU-minutes."]}}